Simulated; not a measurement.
{"formula": "Bi2O3", "space_group": "P2_1/c", "property": "relaxed structure and ground state", "method": {"name": "r²SCAN+rVV10", "program": "dft", "spin_orbit_shift_from": {"band gap": "r²SCAN+rVV10+SOC", "formation energy": "r²SCAN+rVV10+SOC"}, "in_general": "The crystal is relaxed with density functional theory in a plane-wave PAW code, using r²SCAN+rVV10, with spin. That is r²SCAN, a meta-GGA functional, with the nonlocal rVV10 term for dispersion forces. DFT starts from a learned potential's guess (PET-MAD or PET-OMat) where that lies near the starting structure, and from the starting structure too where the guess goes far. A few collinear magnetic orders are tried wherever a moment survives, and the relaxation keeps the starting symmetry unless such an order lowers it. All this is at 0 K, for perfectly ordered crystals, without zero-point energy, spin–orbit coupling or a Hubbard U."}, "structure": {"cell": {"a": 5.86, "b": 8.077, "c": 7.452, "beta": 112.79}, "sites": [["Bi", "4e", 0.0226, 0.1859, 0.3639], ["Bi", "4e", 0.4593, 0.5448, 0.7235], ["O", "4e", 0.2305, 0.5311, 0.9893], ["O", "4e", 0.2649, 0.5481, 0.3744], ["O", "4e", 0.2767, 0.1995, 0.2079]], "relaxed_in": "r²SCAN+rVV10", "starting_structure": "a measured one from the Crystallography Open Database", "before_relaxation": {"space_group": "P2_1/c", "cell": {"a": 5.844, "b": 8.157, "c": 7.503, "beta": 112.97}, "sites": [["Bi", "4e", 0.0227, 0.1837, 0.3615], ["Bi", "4e", 0.4599, 0.5426, 0.7238], ["O", "4e", 0.232, 0.5283, 0.9894], ["O", "4e", 0.2649, 0.5477, 0.3728], ["O", "4e", 0.2771, 0.1957, 0.2074]]}}, "values": {"volume_Å3_per_atom": 16.26, "density_g_per_cm3": 9.52, "formation_energy_eV_per_atom": -1.346, "cohesive_energy_eV_per_atom": 4.07, "band_gap_eV": 2.64, "least_direct_gap_eV": 2.87, "formation_energy_with_spin_orbit_eV_per_atom": -1.175, "band_gap_with_spin_orbit_eV": 2.38, "magnetic_order": "none"}, "measured": ["Measured at an unlisted temperature: a = 5.844 Å, b = 8.157 Å, c = 7.503 Å and β = 112.97° (Ivanov et al., Powder Diffraction 16, 227, 2001; COD 1526458). The relaxed volume is 1.2% smaller. In the measured cell, the relaxed fractional coordinates put every atom within 0.04 Å of its measured place."], "notes_on_the_results": {"notes": ["Relaxed Bi₂O₃: space group P2_1/c, 20 atoms in the primitive cell, 16.26 Å³ per atom, 9.52 g/cm³", "Neighbours: Bi1 has 5 O (3 at 2.13 to 2.22 and 2 at 2.49 to 2.59 Å). Bi2 has 6 O at 2.15 to 2.79 Å. O1 has 4 Bi at 2.13 to 2.79 Å. O2 has 3 Bi (1 at 2.15, 1 at 2.22 and 1 at 2.40 Å). O3 has 4 Bi (2 at 2.22 to 2.23 and 2 at 2.51 to 2.59 Å, the nearest two 110° apart). The shortest Bi–Bi distance is 3.42 Å.", "Formation energy: −1.346 eV per atom, from rhombohedral Bi (space group R-3m) and O₂ molecules.", "Magnetism: no moments survive from a start with parallel spins.", "Band gap (r²SCAN+rVV10): 2.64 eV, indirect, from a point near k = (0.14, 0, −0.52) to a point near k = (0, 0.08, 0). The least direct gap is 2.87 eV, at a point near k = (0.27, 0, 0.27). Here k is in the reciprocal axes of the conventional cell.", "Band gap in r²SCAN+rVV10, with spin–orbit coupling: 2.38 eV, against 2.64 eV without it. With it the least direct gap is 2.54 eV.", "In r²SCAN+rVV10 the coupling raises the formation energy by 0.171 eV per atom, to −1.175."]}, "run_times": {"this_calculation": ["r²SCAN+rVV10 single point, 2 runs (20 atoms): 11 s (120 k-points) and 14 s (36 k-points, spin-polarised) on 16 vCPUs.", "r²SCAN+rVV10 single point (20 atoms, 20 k-points): 11 s on 4 vCPUs (AMD EPYC).", "r²SCAN+rVV10 relaxation (20 atoms, 36 k-points, 8 steps): 56 s on 16 vCPUs (Intel Xeon).", "r²SCAN+rVV10 single point with band energies, 3 runs (20 atoms, 36 k-points): from 8 s (bands at 19 k-points) to 22 s (bands at 89 k-points) on 16 vCPUs, summing to 41 s.", "r²SCAN+rVV10+SOC single point with band energies, 2 runs (20 atoms, 20 k-points): 53 s (bands at 17 k-points) and 13 min (with a search for the band edges over many further k-points) on 16 vCPUs (AMD EPYC).", "Together these used 4.3 vCPU-hours."]}}